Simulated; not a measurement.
{"formula": "K2MgCdSb2", "space_group": "P-4m2", "property": "electric field gradients and quadrupole couplings", "method": {"name": "r²SCAN+rVV10", "program": "dft", "known_error": "In our tests on 74 crystals, 83 quadrupole couplings of various elements lay typically 10% from the measured ones, and within 25% four times in five, though small ones can be far off."}, "notes": ["The gradients are for atoms at rest. Vzz is the tensor's principal value of largest size. A coupling is the size of eQVzz/h, for the isotope's tabulated quadrupole moment Q (Stone, IAEA, INDC(NDS)-0833, 2021).", "Spin–orbit coupling is left out, which can move the gradients at and beside Sb. In our tests it moved some heavy elements' by next to nothing, and Bi's in Bi₂Se₃ by over half.", "The remaining notes are on the crystal's structure and ground state.", "Without spin–orbit coupling, a narrow gap in r²SCAN+rVV10 of a compound of Sb, Te, Hg or Tl can be too wide as well as too narrow.", "With spin–orbit coupling a gap in r²SCAN+rVV10 is usually too narrow, so it needn't be nearer the real one than the gap without."], "structure": {"cell": {"a": 4.774, "c": 8.237}, "sites": [["K", "2g", 0, 0.5, 0.3488], ["Mg", "1a", 0, 0, 0], ["Cd", "1b", 0.5, 0.5, 0], ["Sb", "2g", 0, 0.5, 0.7926]], "relaxed_in": "r²SCAN+rVV10", "starting_structure": "a calculated one from the Open Quantum Materials Database"}, "values": {"sites": {"K": {"Vzz_1e21_V_per_m2": 0.41, "asymmetry": 0.72, "isotope": "39K", "quadrupole_coupling_size_MHz": 0.597, "highest_NQR_line_MHz": 0.324}, "Mg": {"Vzz_1e21_V_per_m2": -0.194, "asymmetry": 0.0, "isotope": "25Mg", "quadrupole_coupling_size_MHz": 0.936, "highest_NQR_line_MHz": 0.281}, "Cd": {"Vzz_1e21_V_per_m2": 0.4, "asymmetry": 0.0}, "Sb": {"Vzz_1e21_V_per_m2": -10.3, "asymmetry": 0.64, "Vzz_axis": "at right angles to c", "isotope": "121Sb", "quadrupole_coupling_size_MHz": 135, "highest_NQR_line_MHz": 37.8}}}, "ground_state": {"method": "r²SCAN+rVV10", "program": "dft", "energy_above_hull_meV_per_atom": 0, "magnetic_order": "none"}, "notes_on_the_results": {"notes": ["By Löwdin's projections, Sb's p orbital along the axis of Vzz holds 1.65 electrons, and the two across it 1.57 each on average. These counts move charge from anions to cations, so they compare only between sites with like neighbours, and to about 0.03 electron. In our tests an imbalance of under 0.2 electron followed the gradient poorly."]}, "run_times": {"this_property": ["r²SCAN+rVV10 single point with electric field gradients (6 atoms, 192 k-points): 13 s on 4 vCPUs (Intel Xeon).", "r²SCAN+rVV10 single point (6 atoms, 192 k-points): 17 s on 4 vCPUs (Intel Xeon).", "Together these used 2.0 vCPU-minutes."]}}